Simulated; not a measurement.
{"title": "H₂(g) + Cl* → H* + HCl(g), at a surface Si atom on Cl-covered Si(001)-2×1, strained by +1.5% in its plane", "sort": "exchange with a surface group", "process": "epitaxy on Si from the vapour, or its doping, pretreatment or contamination", "equation": "H₂(g) + Cl* → H* + HCl(g)", "surface": "Cl-covered Si(001)-2×1, strained by +1.5% in its plane: rows of dimers, eight to a cell. Each dangling bond bears Cl. The site is a surface Si atom. In the equation, * marks a group on the surface.", "molecules": ["hydrogen"], "series": [{"series": "exchange with a surface group, as the strain changes (reaction: H₂(g) + Cl* → H* + HCl(g); crystal: Si; face: (001)-2×1; cover of the other sites: Cl; at a surface Si atom)", "what_changes": "the strain", "here": "strained by +1.5% in its plane"}, {"series": "exchange with a surface group, as the reaction changes (crystal: Si; face: (001)-2×1; cover of the other sites: Cl; strain: strained by +1.5% in its plane; at a surface Si atom)", "what_changes": "the reaction", "here": "H₂(g) + Cl* → H* + HCl(g)"}], "method": {"slab": "The slab has 7 atomic layers, and was built, before its strain, at the bulk's r²SCAN+rVV10 lattice constants. Its lowest two layers are held, as is the underside's ending of H. The top's reconstruction and cover were chosen, and weren't tested against others. For this record DFT relaxed all but the 64 held atoms of the slab's 160 (Si₁₁₂H₃₂Cl₁₆), in a periodic cell of 15.61 by 15.61 Å at 90° (2.44 nm²) that is 30 Å high.", "dft": "Plane-wave PAW DFT in our DFT code, with a cutoff of 510 eV (around which the plane waves fade out), the single k-point (0.25, 0.25), Gaussian smearing of 0.02 eV and a dipole correction. Each gas is one molecule in a box, at the same cutoff. Structures were converged on r²SCAN+rVV10's own forces, to 0.03 eV/Å unless a doubt says otherwise, by our optimiser, in which a learned potential only chooses the next point. Each energy is then a single point with a search for lower electronic states, magnetic ones included. The values in HSE06-D3(BJ), rev-vdW-DF2, RPBE and ωB97M-V are such single points on r²SCAN+rVV10's structures, and not those methods' own minima or saddles. RPBE has no dispersion term, so can put a state that dispersion binds, as it does a large adsorbed molecule, far too high.", "search": "Paths were searched with the potential PET-MAD (PET-MAD-S 1.6, learned from r²SCAN without spin), with D3(BJ) added. From 1 choice of reacting atoms it relaxed 112 poses with the bonds half made, tried to climb from 16 of them to saddles, and drove the bonds from 10 other starts, and found 26 paths, repeats included. One of the lowest paths was then tried in DFT. Each saddle has a negative curvature in DFT, and was followed down on both sides. A lower path, or another reaction altogether, may exist. Any barrier between the gas and the path's start wasn't searched for in DFT.", "clusters": "A value “on a cluster” is the slab's in ωB97M-V, plus the named method's less ωB97M-V's on H11ClSi4, which is cut from each structure around the reacting atoms, with H on its 9 cut bonds. A gas is its own cluster. Those runs are our DFT code's, all-electron and scalar-relativistic, with the functionals in x2c-TZVPPall with added diffuse functions, and with no counterpoise correction. CCSD(T) is on restricted Hartree–Fock orbitals, with a frozen core and frozen natural orbitals, in x2c-TZVPPall, and MP2 adds the step to x2c-QZVPPall with diffuse functions, without extrapolating. Whatever the cluster leaves out, such as most of a molecule's binding by dispersion, stays the hybrid's. As a test of the cut, the change from r²SCAN+rVV10 to ωB97M-V in the barrier differs by 0.06 eV between cluster and slab, or 3% of that value.", "zero_point_terms": "They are harmonic, from the vibrations of 7 atoms at and around the reacting bonds, with all the others held. Each is for r²SCAN+rVV10's own states, and needn't suit a method whose value is between others.", "warnings": "The optimiser's points go through the program's interface for dynamics, which can warn of a trajectory's energy whenever the search jumps to an unrelated structure. A real change of electronic state at a given structure shows against its single point, and is then listed as a doubt."}, "known_errors": ["This sort of step hasn't been checked against measurements. Where 17 of our saddles' energies from the gas were set against experiments, mostly for small molecules on silicon and metals, r²SCAN+rVV10 was off by 0.38 eV on average (70% of their mean size), and too low in 16. On the same structures the error was 0.30 eV (55%) in rev-vdW-DF2, 0.28 eV (51%) in RPBE.", "In 94 random steps of this kind, a second search with two to four times the tries found a path more than 0.1 eV lower, or one with no barrier, in 6, where barriers averaged 1.0 eV. Six slower ones hadn't ended, and neither search can find a mechanism that wasn't among its routes.", "On our structures, mostly of non-metals, VASP's single points repeated 133 of r²SCAN+rVV10's barriers to 0.008 eV on average (1% of their mean size), and 159 reaction energies to 0.012 eV (1%). A finer k-mesh moved such values by under 0.01 eV on average (under 1%), and by 0.17 eV at most.", "Energies are electronic ones, extrapolated to no smearing, with no zero-point, thermal or entropy terms and no spin–orbit coupling. They hold for this slab and coverage, and the slab's size wasn't varied for this case."], "reacting_bonds": {"site_and_mechanism": "the two bonds swap partners", "bonds_to_form": ["H161–Si11", "H162–Cl159"], "bonds_to_break": ["H161–H162", "Si11–Cl159"]}, "outcome": "One saddle was found on the path.", "values": [{"quantity": "barrier", "definition": "The energy of the saddle less that of the path's start.", "eV": {"r²SCAN+rVV10": 1.92, "CCSD(T) on a cluster": 2.1, "HSE06-D3(BJ)": 1.93, "rev-vdW-DF2": 1.88, "RPBE": 2.27, "ωB97M-V": 2.01}, "agreement": "The slab's 4 methods with dispersion span 0.13 eV, or 7% of r²SCAN+rVV10's value.", "zero_point_term_to_add_eV": {"r²SCAN+rVV10": 0.05}}, {"quantity": "saddle's energy from the gas", "definition": "The energy of the saddle less that of the reactants apart. It's negative where the saddle lies below the gas's level.", "eV": {"r²SCAN+rVV10": 1.9, "CCSD(T) on a cluster": 2.06, "HSE06-D3(BJ)": 1.88, "rev-vdW-DF2": 1.84, "RPBE": 2.28, "ωB97M-V": 1.98}, "agreement": "The slab's 4 methods with dispersion agree on the sign, and span 0.14 eV, or 7% of r²SCAN+rVV10's value. RPBE, without dispersion, has the same sign as r²SCAN+rVV10.", "zero_point_term_to_add_eV": {"r²SCAN+rVV10": 0.08}}, {"quantity": "reverse barrier", "definition": "The energy of the saddle less that of the path's end.", "eV": {"r²SCAN+rVV10": 1.25, "CCSD(T) on a cluster": 1.48, "HSE06-D3(BJ)": 1.28, "rev-vdW-DF2": 1.19, "RPBE": 1.72, "ωB97M-V": 1.37}, "agreement": "The slab's 4 methods with dispersion span 0.18 eV, or 14% of r²SCAN+rVV10's value.", "zero_point_term_to_add_eV": {"r²SCAN+rVV10": -0.02}}, {"quantity": "adsorption energy", "definition": "The energy of the path's start less that of the reactants apart. It's negative where the gas binds, before it reacts. Only places near the reacting sites were searched.", "eV": {"r²SCAN+rVV10": -0.03, "CCSD(T) on a cluster": -0.04, "HSE06-D3(BJ)": -0.05, "rev-vdW-DF2": -0.04, "RPBE": 0.01, "ωB97M-V": -0.04}, "agreement": "The slab's 4 methods with dispersion agree on the sign, and span 0.02 eV.", "zero_point_term_to_add_eV": {"r²SCAN+rVV10": 0.03}}, {"quantity": "reaction energy", "definition": "The energy of the products apart less that of the reactants apart. It's negative where the step releases energy. The surface after was relaxed from this path's end, and may not be in its lowest form.", "eV": {"r²SCAN+rVV10": 0.79, "CCSD(T) on a cluster": 0.71, "HSE06-D3(BJ)": 0.76, "rev-vdW-DF2": 0.78, "RPBE": 0.52, "ωB97M-V": 0.73}, "agreement": "The slab's 4 methods with dispersion agree on the sign, and span 0.06 eV, or 8% of r²SCAN+rVV10's value. RPBE, without dispersion, has the same sign as r²SCAN+rVV10.", "zero_point_term_to_add_eV": {"r²SCAN+rVV10": 0.08}}, {"quantity": "reaction energy before anything leaves", "definition": "The energy of the path's end less that of the reactants apart.", "eV": {"r²SCAN+rVV10": 0.65, "CCSD(T) on a cluster": 0.57, "HSE06-D3(BJ)": 0.6, "rev-vdW-DF2": 0.65, "RPBE": 0.56, "ωB97M-V": 0.6}, "agreement": "The slab's 4 methods with dispersion agree on the sign, and span 0.05 eV, or 8% of r²SCAN+rVV10's value. RPBE, without dispersion, has the same sign as r²SCAN+rVV10.", "zero_point_term_to_add_eV": {"r²SCAN+rVV10": 0.1}}, {"quantity": "desorption energy of what leaves", "definition": "The energy of the products apart less that of the path's end. It includes the surface's relaxation afterwards, and no barrier to it was searched for.", "eV": {"r²SCAN+rVV10": 0.14, "CCSD(T) on a cluster": 0.13, "HSE06-D3(BJ)": 0.15, "rev-vdW-DF2": 0.13, "RPBE": -0.05, "ωB97M-V": 0.13}, "agreement": "The slab's 4 methods with dispersion agree on the sign, and span 0.02 eV, or 14% of r²SCAN+rVV10's value. RPBE, without dispersion, has the opposite sign to r²SCAN+rVV10.", "zero_point_term_to_add_eV": {"r²SCAN+rVV10": -0.02}}], "rate_constants": {"about": "log₁₀ of rates in s⁻¹ over one saddle at one site, by harmonic transition-state theory. Each takes its method's energies, and r²SCAN+rVV10's quantum vibrations of the atoms that the zero-point terms cover, with those under 50 cm⁻¹ raised to that. The spread is that of the methods with dispersion. It isn't the whole error, since tunnelling, other paths, anharmonic motion and the other atoms' entropy are left out. None is given where a barrier is too low for the theory, or from a molecule that the method binds by under 3kT. They haven't been checked against measurements, and aren't rates of growth or etching.", "tables": [{"of": "From the gas over the saddle. It's for a free site and an ideal gas at 1 Torr, and holds while adsorbed molecules mostly desorb again. None is given where they would mostly fill the site.", "rates": [{"celsius": 400, "log10_per_second": {"r²SCAN+rVV10": -10.2, "CCSD(T) on a cluster": -11.4, "HSE06-D3(BJ)": -10.1, "rev-vdW-DF2": -9.8, "RPBE": -13.1, "ωB97M-V": -10.8}, "spread_in_decades": 1.6}, {"celsius": 600, "log10_per_second": {"r²SCAN+rVV10": -6.9, "CCSD(T) on a cluster": -7.8, "HSE06-D3(BJ)": -6.8, "rev-vdW-DF2": -6.6, "RPBE": -9.1, "ωB97M-V": -7.3}, "spread_in_decades": 1.2}, {"celsius": 800, "log10_per_second": {"r²SCAN+rVV10": -4.8, "CCSD(T) on a cluster": -5.5, "HSE06-D3(BJ)": -4.7, "rev-vdW-DF2": -4.5, "RPBE": -6.6, "ωB97M-V": -5.2}, "spread_in_decades": 1.0}, {"celsius": 1000, "log10_per_second": {"r²SCAN+rVV10": -3.3, "CCSD(T) on a cluster": -4.0, "HSE06-D3(BJ)": -3.3, "rev-vdW-DF2": -3.1, "RPBE": -4.8, "ωB97M-V": -3.6}, "spread_in_decades": 0.9}]}]}, "states": {"about": "All of these are r²SCAN+rVV10's, unless a key names another method. An atom's number is its place in the cell, and a bonded neighbour is any atom within about 1.3 times the sum of the covalent radii, which at a saddle can be a mere contact. Energies count from the surface before the step, with any arriving gas far away. An imaginary wavenumber is from DFT's curvature along a direction that the optimiser's model gave, so its size is a lower limit. Stiff vibrations are the harmonic ones above 1300 cm⁻¹, of the atoms around the reacting bonds alone. Bader's charges are left out where their basins were doubtful, and on a slab with covalent bonds between like atoms, where their signs can mislead. Löwdin's are on another scale, and are too positive by the electrons that their orbitals miss, as their mean shows. A slab's gap and edges are those of the whole thin slab at its k-points, surface states and underside included, so they aren't the material's own. Those points omit Γ, so they can overstate even the slab's gap, and serve only to compare states. Where a molecule has no bound empty level, its LUMO is a state of its box. The dipole is the whole cell's, and is positive where its positive end is on top.", "in_order": [{"state": "the surface before the step", "is": "a minimum", "lengths_Å": {"Si11–Cl159": 2.06}, "bonded_neighbours_Å": {"Si11": "Cl159 2.06, Si23 2.37, Si27 2.37, Si12 2.43", "Cl159": "Si11 2.06"}, "loewdin_charges_e": {"Si11": 0.37, "Cl159": -0.2, "mean of all atoms": 0.04}, "gap_eV": {"r²SCAN+rVV10": 1.68, "HSE06-D3(BJ)": 2.14}, "band_edges_from_the_vacuum_eV": {"r²SCAN+rVV10": {"highest_filled": -6.4, "lowest_empty": -4.72}, "HSE06-D3(BJ)": {"highest_filled": -6.73, "lowest_empty": -4.59}}, "dipole_e_Å": -1.24}, {"state": "the arriving gas", "is": "a molecule of H₂", "lengths_Å": {"H161–H162": 0.74}, "stiff_vibrations_per_cm": [4431], "bonded_neighbours_Å": {"H161": "H162 0.74", "H162": "H161 0.74"}, "loewdin_charges_e": {"H161": 0.04, "H162": 0.04, "mean of all atoms": 0.04}, "homo_lumo_gap_eV": {"r²SCAN+rVV10": 10.91, "HSE06-D3(BJ)": 11.48}}, {"state": "the path's start", "is": "a minimum", "energy_eV": -0.03, "lengths_Å": {"H161–Si11": 4.9, "H162–Cl159": 3.42, "H161–H162": 0.74, "Si11–Cl159": 2.06}, "stiff_vibrations_per_cm": [4419], "bonded_neighbours_Å": {"Si11": "Cl159 2.06, Si27 2.37, Si23 2.37, Si12 2.43", "Cl159": "Si11 2.06", "H161": "H162 0.74", "H162": "H161 0.74"}, "loewdin_charges_e": {"Si11": 0.37, "Cl159": -0.2, "H161": 0.04, "H162": 0.04, "mean of all atoms": 0.04}, "gap_eV": {"r²SCAN+rVV10": 1.68, "HSE06-D3(BJ)": 2.14}, "dipole_e_Å": -1.25}, {"state": "the saddle", "is": "a saddle", "energy_eV": 1.9, "lengths_Å": {"H161–Si11": 1.71, "H162–Cl159": 1.77, "H161–H162": 0.89, "Si11–Cl159": 2.64}, "angles_deg": {"H162–H161–Si11": 84, "Cl159–Si11–H161": 71, "H161–H162–Cl159": 161, "Si11–Cl159–H162": 44}, "imaginary_wavenumber_per_cm": 632, "stiff_vibrations_per_cm": [1408, 2435], "bonded_neighbours_Å": {"Si11": "H161 1.71, H162 1.84, Si23 2.35, Si27 2.35, Si12 2.43, Cl159 2.64", "Cl159": "Si11 2.64", "H161": "H162 0.89, Si11 1.71", "H162": "H161 0.89, Si11 1.84"}, "loewdin_charges_e": {"Si11": 0.36, "Cl159": -0.43, "H161": 0.04, "H162": 0.21, "mean of all atoms": 0.04}, "gap_eV": {"r²SCAN+rVV10": 1.64, "HSE06-D3(BJ)": 2.11}, "dipole_e_Å": -1.18}, {"state": "the path's end", "is": "a minimum", "energy_eV": 0.65, "lengths_Å": {"H161–Si11": 1.49, "H162–Cl159": 1.28, "H161–H162": 3.19, "Si11–Cl159": 4.96}, "stiff_vibrations_per_cm": [2178, 2915], "bonded_neighbours_Å": {"Si11": "H161 1.49, Si27 2.37, Si23 2.37, Si12 2.42", "Cl159": "H162 1.28", "H161": "Si11 1.49", "H162": "Cl159 1.28"}, "loewdin_charges_e": {"Si11": 0.15, "Cl159": -0.19, "H161": -0.02, "H162": 0.26, "mean of all atoms": 0.04}, "gap_eV": {"r²SCAN+rVV10": 1.68, "HSE06-D3(BJ)": 2.15}, "dipole_e_Å": -1.36}, {"state": "the surface after the step", "is": "a minimum", "lengths_Å": {"H161–Si11": 1.49}, "stiff_vibrations_per_cm": [2185], "bonded_neighbours_Å": {"Si11": "H161 1.49, Si23 2.37, Si27 2.37, Si12 2.42", "H161": "Si11 1.49"}, "loewdin_charges_e": {"Si11": 0.15, "H161": -0.02, "mean of all atoms": 0.04}, "gap_eV": {"r²SCAN+rVV10": 1.68, "HSE06-D3(BJ)": 2.15}, "band_edges_from_the_vacuum_eV": {"r²SCAN+rVV10": {"highest_filled": -6.36, "lowest_empty": -4.68}, "HSE06-D3(BJ)": {"highest_filled": -6.7, "lowest_empty": -4.55}}, "dipole_e_Å": -1.19}, {"state": "the leaving gas", "is": "a molecule of HCl", "lengths_Å": {"H162–Cl159": 1.28}, "stiff_vibrations_per_cm": [2971], "bonded_neighbours_Å": {"Cl159": "H162 1.28", "H162": "Cl159 1.28"}, "loewdin_charges_e": {"Cl159": -0.19, "H162": 0.28, "mean of all atoms": 0.05}, "homo_lumo_gap_eV": {"r²SCAN+rVV10": 7.77, "HSE06-D3(BJ)": 8.29}}]}, "structures": {"about": "Positions in Å of the reacting groups and the atoms that hold them, with the vacuum along +z. The slab is periodic in its plane, so two bonded atoms may be printed a cell apart. The minima and saddles are r²SCAN+rVV10's.", "the path's start": "Si11 8.54 7.80 14.88; Si12 10.97 7.80 14.87; Si23 7.91 5.85 13.68; Si27 7.91 9.75 13.68; Cl159 7.85 7.80 16.82; H161 10.06 6.02 19.18; H162 9.33 5.95 19.28", "the saddle": "Si11 8.56 7.80 14.72; Si12 10.99 7.80 14.82; Si23 7.92 5.82 13.65; Si27 7.92 9.79 13.65; Cl159 6.13 7.80 15.76; H161 8.68 7.80 16.43; H162 7.79 7.80 16.40", "the path's end": "Si11 8.54 7.80 14.91; Si12 10.96 7.80 14.88; Si23 7.91 5.86 13.69; Si27 7.91 9.74 13.69; Cl159 6.33 9.20 19.12; H161 8.04 7.81 16.31; H162 6.37 9.91 18.05"}, "run_times": ["relaxations with the learned potential PET-MAD and D3(BJ) (160 atoms): 28 s on 8 vCPUs (Intel Xeon).", "search for the step's paths with the learned potential PET-MAD and D3(BJ) (162 atoms): 2,246 s on 16 vCPUs (AMD EPYC).", "r²SCAN+rVV10 relaxation in our DFT code, with the learned potential PET-MAD choosing the steps, 4 runs (160 to 162 atoms): 87 to 155 s each on 16 vCPUs (AMD EPYC).", "r²SCAN+rVV10 single point in our DFT code, with a search for lower electronic states, 7 runs (160 to 162 atoms): 174 to 256 s each on 16 vCPUs (AMD EPYC).", "r²SCAN+rVV10 relaxation of a molecule in our DFT code, with the learned potential PET-MAD choosing the steps, 2 runs (2 atoms): 15 to 20 s each on 8 vCPUs (AMD EPYC, Intel Xeon).", "r²SCAN+rVV10 single point of a molecule in our DFT code, with a search for lower electronic states, 2 runs (2 atoms): 18 to 22 s each on 8 vCPUs (AMD EPYC, Intel Xeon).", "r²SCAN+rVV10 search for saddles and their ends in our DFT code, with the learned potential PET-MAD choosing the steps (162 atoms): 1,223 s on 16 vCPUs (AMD EPYC).", "rev-vdW-DF2 single point of a molecule in our DFT code, with a search for lower electronic states, 2 runs (2 atoms): 9 to 24 s each on 8 vCPUs (AMD EPYC, Intel Xeon).", "RPBE single point of a molecule in our DFT code, with a search for lower electronic states, 2 runs (2 atoms): 6 to 14 s each on 8 vCPUs (AMD EPYC, Intel Xeon).", "HSE06-D3(BJ) single point of a molecule in our DFT code, with a search for lower electronic states, 2 runs (2 atoms): 9 to 16 s each on 8 vCPUs (AMD EPYC, Intel Xeon).", "ωB97M-V single point of a molecule in our DFT code, with a search for lower electronic states, 2 runs (2 atoms): 22 to 64 s each on 8 vCPUs (AMD EPYC, Intel Xeon).", "rev-vdW-DF2 single point in our DFT code, with a search for lower electronic states (160 atoms): 66 s on 16 vCPUs (AMD EPYC).", "RPBE single point in our DFT code, with a search for lower electronic states (160 atoms): 89 s on 16 vCPUs (AMD EPYC).", "HSE06-D3(BJ) single point in our DFT code, with a search for lower electronic states (160 atoms): 21 s on one H200.", "ωB97M-V single point in our DFT code, with a search for lower electronic states (160 atoms): 78 s on one H200.", "rev-vdW-DF2 single points on 4 structures in our DFT code, with a search for lower electronic states (162 atoms): 644 s on 16 vCPUs (AMD EPYC).", "RPBE single points on 4 structures in our DFT code, with a search for lower electronic states (162 atoms): 390 s on 16 vCPUs (AMD EPYC).", "HSE06-D3(BJ) single points on 4 structures in our DFT code, with a search for lower electronic states (162 atoms): 89 s on one H200.", "ωB97M-V single points on 4 structures in our DFT code, with a search for lower electronic states (162 atoms): 331 s on one H200.", "r²SCAN+rVV10 force constants by finite differences in our DFT code, 5 runs (160 to 162 atoms): 591 to 1,032 s each on 16 vCPUs (AMD EPYC).", "r²SCAN+rVV10 force constants by finite differences in our DFT code, 2 runs (2 atoms): 22 to 36 s each on 8 vCPUs (AMD EPYC, Intel Xeon).", "single points of a molecule or a capped cluster in HSE06-D3(BJ), ωB97M-V, r²SCAN+rVV10, in a triple-zeta basis, in our DFT code, 7 runs (2 to 16 atoms): 5 to 18 s each on 8 vCPUs (AMD EPYC, Intel Xeon).", "CCSD(T) of a molecule or a capped cluster in a triple-zeta basis, with MP2 in a quadruple-zeta one, in our DFT code, 7 runs (2 to 16 atoms): 5 to 82 s each on 8 vCPUs (AMD EPYC, Intel Xeon)."]}